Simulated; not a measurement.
{"formula": "MgGaTiO4", "space_group": "P4_122", "property": "band gap", "method": {"name": "HSE06, without phonons or spin–orbit coupling", "program": "dft", "known_error": "In our tests on seven magnetic oxides of Ti or V, HSE06's gap was 0.9 to 2.2 eV wider than the measured one."}, "notes": ["HSE06's band edges were sought on its k-mesh, at points where the ground state's bands lie at or near their edges, and where its own levels pointed to a narrower gap. So a place that symmetry doesn't fix is usually taken from those bands, and is only rough.", "HSE06 can hold up moments and open a false gap in a compound that is really a metal, as many with one d electron or a mixed valence are.", "Coordinates of k are in the reciprocal axes of the conventional cell.", "The remaining notes are on the crystal's structure and ground state.", "r²SCAN+U can choose the wrong magnetic order, or give one to a crystal that really has none.", "A U can give moments to a compound with one d electron that really has none, as it does the metal SrVO₃, and VO₂, whose ions really pair."], "structure": {"cell": {"a": 5.931, "c": 8.414}, "sites": [["Mg", "4a", 0, 0.2449, 0], ["Ga", "4c", 0.2478, 0.2478, 0.375], ["Ti", "4b", 0.5, 0.2456, 0], ["O", "8d", 0.0091, 0.2544, 0.7528], ["O", "8d", 0.2543, 0.4941, 0.9954]], "relaxed_in": "r²SCAN+U (U = 1.4 eV on Ti)", "starting_structure": "a calculated one from the Open Quantum Materials Database"}, "values": {"band_gap_eV": 2.5, "gap_type": "indirect", "valence_top_at": "near k = (0.48, 0.2, 0)", "conduction_bottom_at": "Γ", "least_direct_gap_eV": 2.54, "least_direct_gap_at": "Γ", "sizes_of_the_largest_moments_within_atomic_spheres_μB": {"Ti": 0.68}}, "ground_state": {"method": "r²SCAN+U", "program": "dft", "energy_above_hull_meV_per_atom": 30, "band_gap_eV": 1.58, "magnetic_order": "antiferromagnetic"}, "run_times": {"this_property": ["HSE06 single point with band energies (28 atoms, 32 k-points, bands at 2 k-points, spin-polarised): 1.9 min on 16 vCPUs (AMD EPYC)."]}}